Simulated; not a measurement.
{"formula": "TaSb2", "space_group": "C2/m", "property": "Seebeck coefficient against doping and temperature", "of": {"carriers": "holes"}, "method": {"name": "Boltzmann equation at a constant relaxation time, on HSE06's bands with spin–orbit coupling, as our own script fitted them to its levels and r²SCAN's", "program": "The DFT code and BoltzTraP2 26.3.1", "known_error": "In our tests on five undoped semimetals at 300 K, it had the wrong sign in two, and missed the measured coefficients by 8 to 79 μV/K, while it gave another, Fe₂VAl, a false gap of about 1 eV. In later tests with the DFT code on ScAs and WSi₂, whose bands overlap by over 1 eV, it had the right signs, and missed their small coefficients by up to 7 μV/K. Our only test on a doped crystal whose bands overlap by over 0.1 eV in r²SCAN was Cu₃SbSe₄, which is really a semiconductor, and there it missed measured coefficients by up to 370 μV/K."}, "notes": ["BoltzTraP2 interpolated the bands from 552 k-points that symmetry leaves distinct, and misses further points near the edges by about 1 meV.", "Each mass is that of one parabolic band with as many holes and the same conductivity or Seebeck coefficient. Those are of the holes alone, and count the undoped crystal's own among them.", "The values without an axis are for grains of all orientations side by side. In so low a symmetry the axes are the conductivity's principal ones, which are found anew at each doping and temperature.", "While one sign of carrier conducts, the coefficient depends on how the relaxation time changes with energy, and not on its length. The second set of values has scattering in proportion to the density of states, which in doped crystals missed measurements by more, nearly always falling short, and sometimes had the wrong sign. Among undoped semimetals it had the measured sign in CoSi, NbP, NbAs, TaAs and ScAs, but on r²SCAN's bands not in Fe₂VAl.", "Doping only moves the Fermi level in the static crystal's bands, which is crude at 10²¹ per cm³. Phonon drag and polarons are left out, and whether the crystal can be so doped or so heated isn't calculated."], "caution": "Some of these results are doubtful; see the notes after them.", "structure": {"cell": {"a": 10.271, "b": 3.69, "c": 8.356, "beta": 120.48}, "sites": [["Ta", "4i", 0.151, 0, 0.1893], ["Sb", "4i", 0.1483, 0, 0.5347], ["Sb", "4i", 0.4048, 0, 0.11]], "relaxed_in": "r²SCAN", "starting_structure": "a calculated one from the Materials Project"}, "values": {"net_doping_per_cm3": [1e+18, 1e+19, 1e+20, 1e+21], "seebeck_coefficient_microvolt_per_K": {"300 K": [-15, -14, 0, 25], "600 K": [-30, -29, -12, 48], "900 K": [-36, -34, -20, 63]}, "seebeck_coefficient_with_scattering_by_density_of_states_microvolt_per_K": {"300 K": [-26, -25, -15, 13], "600 K": [-34, -33, -23, 23], "900 K": [-28, -28, -21, 23]}, "seebeck_coefficient_by_axis_microvolt_per_K": {"best conducting": {"300 K": [-13, -12, -2, 20], "600 K": [-31, -29, -13, 41], "900 K": [-45, -43, -27, 58]}, "second": {"300 K": [-13, -12, 1, 23], "600 K": [-24, -22, -7, 45], "900 K": [-27, -26, -13, 58]}, "third": {"300 K": [-27, -24, 5, 35], "600 K": [-41, -39, -19, 64], "900 K": [-34, -33, -21, 74]}}, "conductivity_over_relaxation_time_1e18_per_ohm_m_s": {"300 K": [22, 22, 21, 44], "600 K": [27, 27, 26, 44], "900 K": [33, 33, 32, 45]}, "conductivity_over_relaxation_time_by_axis_1e18_per_ohm_m_s": {"best conducting": {"300 K": [29, 29, 28, 50], "600 K": [33, 33, 31, 49], "900 K": [38, 38, 37, 50]}, "second": {"300 K": [25, 25, 25, 49], "600 K": [30, 30, 29, 49], "900 K": [36, 36, 35, 50]}, "third": {"300 K": [12, 12, 11, 32], "600 K": [18, 17, 17, 33], "900 K": [24, 24, 24, 36]}}, "undoped_seebeck_coefficient_microvolt_per_K": {"300 K": -16, "600 K": -31, "900 K": -36}, "undoped_seebeck_coefficient_with_scattering_by_density_of_states_microvolt_per_K": {"300 K": -26, "600 K": -34, "900 K": -28}, "undoped_seebeck_coefficient_by_axis_microvolt_per_K": {"best conducting": {"300 K": -13, "600 K": -31, "900 K": -45}, "second": {"300 K": -13, "600 K": -24, "900 K": -27}, "third": {"300 K": -28, "600 K": -41, "900 K": -34}}, "undoped_conductivity_over_relaxation_time_1e18_per_ohm_m_s": {"300 K": 22, "600 K": 27, "900 K": 33}, "undoped_conductivity_over_relaxation_time_by_axis_1e18_per_ohm_m_s": {"best conducting": {"300 K": 29, "600 K": 33, "900 K": 38}, "second": {"300 K": 25, "600 K": 30, "900 K": 36}, "third": {"300 K": 12, "600 K": 18, "900 K": 24}}, "undoped_carriers_of_each_sign_per_cm3": {"300 K": 1.4e+20, "600 K": 1.8e+20, "900 K": 2.4e+20}, "fermi_level_below_the_valence_band_top_eV": {"300 K": [0.12, 0.12, 0.15, 0.37], "600 K": [0.11, 0.12, 0.14, 0.36], "900 K": [0.11, 0.12, 0.14, 0.35]}, "conductivity_mass_in_electron_masses": {"300 K": [0.51, 0.51, 0.53, 0.64], "600 K": [0.55, 0.55, 0.56, 0.66], "900 K": [0.58, 0.59, 0.59, 0.67]}, "seebeck_mass_in_electron_masses": {"300 K": [0.87, 0.88, 0.94, 0.85], "600 K": [0.93, 0.93, 0.95, 0.93], "900 K": [0.95, 0.95, 0.95, 0.99]}, "highest_power_factor_over_relaxation_time_1e10_W_per_m_K2_s": {"300 K": 2.8, "600 K": 10, "900 K": 18}, "doping_at_that_power_factor_per_cm3": {"300 K": 8e+20, "600 K": 1e+21, "900 K": 1e+21}, "seebeck_coefficient_at_that_power_factor_microvolt_per_K": {"300 K": 27, "600 K": 48, "900 K": 63}, "overlap_of_these_bands_eV": 0.29}, "ground_state": {"method": "r²SCAN", "program": "dft", "energy_above_hull_meV_per_atom": 0, "magnetic_order": "none"}, "notes_on_the_results": {"notes": ["The bands are r²SCAN's, corrected by a fit to HSE06's own levels at 77 k-points. Near the edges the fit misses a point that is left out of it by about 11 meV, on average.", "The bands have an overlap of 0.29 eV, against an overlap of 0.35 eV in r²SCAN with spin–orbit coupling. A narrow gap or an overlap can change much with the method, and these results with it. HSE06 was made self-consistent on a thin k-mesh, which can widen a narrow gap by about 0.05 eV.", "Within 0.3 eV of their top, the valence bands have maxima at the zone-boundary point k = (1, 0, 0) (one valley). Here k is in the reciprocal axes of the conventional cell. Valleys with a barrier of under 15 meV between them count as one.", "If the real crystal has a gap, even HSE06 may leave it too narrow or closed, since the structure was relaxed without one, which can move the bonds that set it.", "The undoped crystal's own electrons and holes change the coefficient by 10 μV/K or more up to 10²⁰ per cm³ at 300 K, up to 10²⁰ at 600 K and up to 10²¹ at 900 K, and the second set's often at heavier doping and lower temperature too. Those values, of which some even have their sign reversed, hang on the overlap, and on giving electrons and holes the same relaxation time.", "The undoped values hang on the overlap, and the coefficient above all on the assumption that electrons and holes have the same relaxation time.", "The highest power factor is sought among the dopings of 10¹⁷ to 10²¹ per cm³ that give the coefficient the carriers' own sign, and leave the Fermi level within 0.5 eV of the overlap. At 600 and 900 K it is still rising at one of those limits. At 300, 600 and 900 K its coefficient is under 100 μV/K in size, so the carriers' own conduction of heat would leave a poor thermoelectric."]}, "run_times": {"this_property": ["r²SCAN+SOC single point with band energies, 7 runs (6 atoms, 400 k-points): from 15 s (bands at 12 k-points) to 31 s (bands at 132 k-points) on 16 vCPUs (AMD EPYC), summing to 2.6 min.", "Gaussian-process model of a hybrid's correction to the bands, 4 runs: 1 to 3 s each on 4 vCPUs (AMD EPYC), summing to 7 s.", "HSE06+SOC single point with band energies, 3 runs (6 atoms, 30 k-points, light settings): from 62 s (bands at 25 k-points) to 71 s (bands at 20 k-points) on 16 vCPUs (AMD EPYC), summing to 3.3 min.", "BoltzTraP2, band interpolation and Boltzmann transport (6 atoms, 7 bands, 552 irreducible k-points): 8 s on 4 vCPUs (AMD EPYC).", "BoltzTraP2, band interpolation and search for valleys (6 atoms, 7 bands, 552 irreducible k-points): 7 s on 4 vCPUs (AMD EPYC).", "Together these used 96 vCPU-minutes."]}}